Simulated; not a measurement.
{"formula": "LaScAu4In2", "space_group": "R-3m", "property": "electric field gradients and quadrupole couplings", "method": {"name": "r²SCAN", "program": "dft", "known_error": "These runs use's own PAW data, which differ from the ground state's."}, "notes": ["The gradients are for atoms at rest. Vzz is the tensor's principal value of largest size. A coupling is the size of eQVzz/h, for the isotope's tabulated quadrupole moment Q (Stone, IAEA, INDC(NDS)-0833, 2021). A site's number counts its element's sites in the structure's order.", "Spin–orbit coupling is left out, which can move the gradients at and beside Au and In. In our tests it moved some heavy elements' by next to nothing, and Bi's in Bi₂Se₃ by over half."], "caution": "Some of these results are doubtful; see the notes after them.", "structure": {"cell": {"a": 4.81, "c": 25.669}, "sites": [["La", "3a", 0, 0, 0], ["Sc", "3b", 0, 0, 0.5], ["Au", "6c", 0, 0, 0.1343], ["Au", "6c", 0, 0, 0.3912], ["In", "6c", 0, 0, 0.2463]], "relaxed_in": "r²SCAN", "starting_structure": "a calculated one from the Alexandria database"}, "values": {"sites": {"La": {"Vzz_1e21_V_per_m2": 0.07, "asymmetry": 0.0, "isotope": "139La", "quadrupole_coupling_size_MHz": 0.341, "highest_NQR_line_MHz": 0.073}, "Sc": {"Vzz_1e21_V_per_m2": 0.57, "asymmetry": 0.0, "isotope": "45Sc", "quadrupole_coupling_size_MHz": 3.03, "highest_NQR_line_MHz": 0.65}, "Au1": {"Vzz_1e21_V_per_m2": -4.26, "asymmetry": 0.0, "Vzz_axis": "along c (towards a neighbouring In)", "isotope": "197Au", "quadrupole_coupling_size_MHz": 56.3, "highest_NQR_line_MHz": 28.1}, "Au2": {"Vzz_1e21_V_per_m2": 17.8, "asymmetry": 0.0, "Vzz_axis": "along c (towards a neighbouring Sc)", "isotope": "197Au", "quadrupole_coupling_size_MHz": 235, "highest_NQR_line_MHz": 118}, "In": {"Vzz_1e21_V_per_m2": 0.66, "asymmetry": 0.0, "isotope": "115In", "quadrupole_coupling_size_MHz": 12.4, "highest_NQR_line_MHz": 2.06}}}, "ground_state": {"method": "r²SCAN", "program": "dft", "energy_above_hull_meV_per_atom": 36, "magnetic_order": "none"}, "notes_on_the_results": {"notes": ["By Löwdin's projections in the DFT code, Au1's d orbitals hold 9.65 electrons, and dxy + dx²−y² − (dxz + dyz)/2 − dz² is −0.01, with z along the axis of Vzz; Au2's d orbitals hold 9.62 electrons, and dxy + dx²−y² − (dxz + dyz)/2 − dz² is 0.00, with z along the axis of Vzz. These counts move charge from anions to cations, so they compare only between sites with like neighbours, and to about 0.03 electron. A positive imbalance makes Vzz more positive, but uneven p orbitals, which aren't counted, often outweigh it.", "The gradient at Au1 and Au2 is less sure than the known error says. Those of linear gold(I) were 11 to 38% too small, and those of square-planar gold(III) up to 1.9 mm/s off, most of all where the measured one is near zero.", "At La, Sc and In, a coarser mesh of k-points may change the gradient by up to a quarter, or by 0.04 × 10²¹ V/m² where it is small."]}, "run_times": {"this_property": ["r²SCAN single point with electric field gradients (8 atoms, 2,916 k-points): 3.3 min on 4 vCPUs (Intel Xeon).", "r²SCAN single point with electric field gradients on a coarser k-mesh as a check (8 atoms, 1,323 k-points): 26 s on 4 vCPUs (Intel Xeon).", "r²SCAN single point (8 atoms, 500 k-points): 22 s on 4 vCPUs (AMD EPYC).", "Together these used 17 vCPU-minutes."]}}